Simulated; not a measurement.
{"series": "GaN with 3n Ca on cation sites and n anion vacancies, in a cell of 48 formula units, stress-free", "what_changes": "the number n", "about": "These values are gathered from the members' own records, and the series may have further members that aren't given here. A pair of members is compared in the methods that have both. The methods disagree on it if two put it in opposite orders, each by more than any stated margin, and it's otherwise too close to tell if one is within that margin. Signs are counted likewise. A percentage is null where the mean size is within the margin. Agreement between methods doesn't show that they're right.", "quantities": [{"quantity": "the rock salt phase's energy over the wurtzite phase's, in meV per formula unit", "methods_and_checks": ["DFT, from structures that the learned potential PET-MAD proposed. Each semilocal functional has its own relaxations, and any other method is a single point on those of r²SCAN+rVV10. Rock salt's cations are always quasi-random. The nearest checks against measurements follow, for r²SCAN+rVV10. The dopant's share past which rock salt is lower than wurtzite, against where it first appears in films: 33% off on 4 values (mark 25%). This missed our marks. It's 49% against 35 to 40% in AlScN, 37% against 58% in ZnMgO, and 19% against 30% in AlCrN."], "members": [{"member": "n = 0 (Ga48N48)", "r²SCAN+rVV10": 891.3, "r²SCAN": 947.1, "PBEsol": 860.5, "LDA": 880.6, "HSE06": 955.1, "RPA@r²SCAN": 882.7}, {"member": "n = 1 (Ga45Ca3N47)", "note": "Its own record lists a doubt. In r²SCAN, the rock salt phase distorted past our own limit of 0.40 Å rms.", "r²SCAN+rVV10": 715.7, "PBEsol": 678.8, "LDA": 692.5, "HSE06": 776.5}, {"member": "n = 2 (Ga42Ca6N46)", "note": "Its own record lists a doubt. In r²SCAN, the rock salt phase distorted past our own limit of 0.40 Å rms.", "r²SCAN+rVV10": 541.8, "PBEsol": 511.7, "LDA": 522.1, "HSE06": 585.9}, {"member": "n = 3 (Ga39Ca9N45)", "note": "Its own record lists a doubt. In r²SCAN, the rock salt phase distorted past our own limit of 0.40 Å rms.", "r²SCAN+rVV10": 421.5, "PBEsol": 397.0, "LDA": 399.6, "HSE06": 472.9}], "agreement": {"margin": 2.0, "all methods": {"on_each_member's_sign": {"agree": 4, "disagree": 0}, "on_each_pair's_order": {"agree": 6, "disagree": 0}}, "PBEsol against r²SCAN+rVV10": {"on_each_member's_sign": {"agree": 4, "disagree": 0}, "on_each_pair's_order": {"agree": 6, "disagree": 0}, "mean_difference": -30.6, "mean_absolute_difference_as_percent_of_the_mean_size": 4.8, "mean_absolute_difference_in_changes_between_members_as_percent_of_their_mean_size": 2.4}, "LDA against r²SCAN+rVV10": {"on_each_member's_sign": {"agree": 4, "disagree": 0}, "on_each_pair's_order": {"agree": 6, "disagree": 0}, "mean_difference": -18.9, "mean_absolute_difference_as_percent_of_the_mean_size": 2.9, "mean_absolute_difference_in_changes_between_members_as_percent_of_their_mean_size": 2.5}, "HSE06 against r²SCAN+rVV10": {"on_each_member's_sign": {"agree": 4, "disagree": 0}, "on_each_pair's_order": {"agree": 6, "disagree": 0}, "mean_difference": 55.0, "mean_absolute_difference_as_percent_of_the_mean_size": 8.6, "mean_absolute_difference_in_changes_between_members_as_percent_of_their_mean_size": 4.3}}}, {"quantity": "the wurtzite phase's gap, in eV", "methods_and_checks": ["DFT, from structures that the learned potential PET-MAD proposed. Each semilocal functional has its own relaxations, and any other method is a single point on those of r²SCAN+rVV10. The gap counts a defect's level. The nearest checks against measurements follow. The HSE06 gap, against AlScN, AlBN, AlYN and ZnMgO films: 12% off on 13 values (mark 10%); the changes are 39% off; 7 of 8 go the right way. This missed our marks."], "members": [{"member": "n = 0 (Ga48N48)", "r²SCAN+rVV10": 2.37, "r²SCAN": 2.36, "PBEsol": 1.89, "LDA": 2.13, "HSE06": 3.26, "G₀W₀@r²SCAN": 3.6}, {"member": "n = 1 (Ga45Ca3N47)", "r²SCAN+rVV10": 1.27, "r²SCAN": 1.29, "PBEsol": 0.95, "LDA": 0.98, "HSE06": 2.01}, {"member": "n = 2 (Ga42Ca6N46)", "r²SCAN+rVV10": 0.58, "r²SCAN": 0.44, "PBEsol": 0.21, "LDA": 0.19, "HSE06": 1.26}, {"member": "n = 3 (Ga39Ca9N45)", "r²SCAN+rVV10": 0.65, "r²SCAN": 0.7, "PBEsol": 0.42, "LDA": 0.43, "HSE06": 1.36}], "agreement": {"margin": 0.03, "all methods": {"on_each_member's_sign": {"agree": 4, "disagree": 0}, "on_each_pair's_order": {"agree": 6, "disagree": 0}}, "r²SCAN against r²SCAN+rVV10": {"on_each_member's_sign": {"agree": 4, "disagree": 0}, "on_each_pair's_order": {"agree": 6, "disagree": 0}, "mean_difference": -0.02, "mean_absolute_difference_as_percent_of_the_mean_size": 4.5, "mean_absolute_difference_in_changes_between_members_as_percent_of_their_mean_size": 10.0}, "PBEsol against r²SCAN+rVV10": {"on_each_member's_sign": {"agree": 4, "disagree": 0}, "on_each_pair's_order": {"agree": 6, "disagree": 0}, "mean_difference": -0.35, "mean_absolute_difference_as_percent_of_the_mean_size": 28.7, "mean_absolute_difference_in_changes_between_members_as_percent_of_their_mean_size": 13.4}, "LDA against r²SCAN+rVV10": {"on_each_member's_sign": {"agree": 4, "disagree": 0}, "on_each_pair's_order": {"agree": 6, "disagree": 0}, "mean_difference": -0.285, "mean_absolute_difference_as_percent_of_the_mean_size": 23.4, "mean_absolute_difference_in_changes_between_members_as_percent_of_their_mean_size": 9.3}, "HSE06 against r²SCAN+rVV10": {"on_each_member's_sign": {"agree": 4, "disagree": 0}, "on_each_pair's_order": {"agree": 6, "disagree": 0}, "mean_difference": 0.755, "mean_absolute_difference_as_percent_of_the_mean_size": 62.0, "mean_absolute_difference_in_changes_between_members_as_percent_of_their_mean_size": 11.0}}}, {"quantity": "the barrier to uniform reversal by the layered hexagonal structure, in meV per formula unit", "methods_and_checks": ["DFT, from structures that the learned potential PET-MAD proposed. Each semilocal functional has its own relaxations, and any other method is a single point on those of r²SCAN+rVV10. A barrier is its top over the starting state, so it leaves out the larger climb from any lower structure on the way. Barriers have no measured values. The nearest checks against measurements follow, for r²SCAN+rVV10. The steepest slope of a uniform reversal's energy against its polarisation, in stress-free cells, against alloy films' coercive fields: 4.0 times as large on 9 values (mark 50%). This missed our marks. In clamped AlScN it's 6 times. Films switch by nuclei and moving walls. That slope's relative changes, against those of coercive fields: the changes are 39% off; 12 of 14 go the right way. This met our marks."], "members": [{"member": "n = 0 (Ga48N48)", "r²SCAN+rVV10": 490.2, "r²SCAN": 495.4, "PBEsol": 468.1, "LDA": 487.0, "HSE06": 489.7, "RPA@r²SCAN": 488.3}, {"member": "n = 1 (Ga45Ca3N47)", "r²SCAN+rVV10": 403.2, "r²SCAN": 411.6, "PBEsol": 382.1, "LDA": 395.2, "HSE06": 408.7}, {"member": "n = 2 (Ga42Ca6N46)", "r²SCAN+rVV10": 335.2, "r²SCAN": 341.7, "PBEsol": 315.8, "LDA": 325.5, "HSE06": 340.1}, {"member": "n = 3 (Ga39Ca9N45)", "note": "No value, as the reversed state had 1 of its 24 columns turn back."}], "agreement": {"margin": 2.0, "all methods": {"on_each_member's_sign": {"agree": 3, "disagree": 0}, "on_each_pair's_order": {"agree": 3, "disagree": 0}}, "r²SCAN against r²SCAN+rVV10": {"on_each_member's_sign": {"agree": 3, "disagree": 0}, "on_each_pair's_order": {"agree": 3, "disagree": 0}, "mean_difference": 6.7, "mean_absolute_difference_as_percent_of_the_mean_size": 1.6, "mean_absolute_difference_in_changes_between_members_as_percent_of_their_mean_size": 2.1}, "PBEsol against r²SCAN+rVV10": {"on_each_member's_sign": {"agree": 3, "disagree": 0}, "on_each_pair's_order": {"agree": 3, "disagree": 0}, "mean_difference": -20.9, "mean_absolute_difference_as_percent_of_the_mean_size": 5.1, "mean_absolute_difference_in_changes_between_members_as_percent_of_their_mean_size": 1.7}, "LDA against r²SCAN+rVV10": {"on_each_member's_sign": {"agree": 3, "disagree": 0}, "on_each_pair's_order": {"agree": 3, "disagree": 0}, "mean_difference": -6.97, "mean_absolute_difference_as_percent_of_the_mean_size": 1.7, "mean_absolute_difference_in_changes_between_members_as_percent_of_their_mean_size": 4.2}, "HSE06 against r²SCAN+rVV10": {"on_each_member's_sign": {"agree": 3, "disagree": 0}, "on_each_pair's_order": {"agree": 3, "disagree": 0}, "mean_difference": 3.3, "mean_absolute_difference_as_percent_of_the_mean_size": 0.9, "mean_absolute_difference_in_changes_between_members_as_percent_of_their_mean_size": 3.9}}}, {"quantity": "the barrier on the lowest free path found, in meV per formula unit", "methods_and_checks": ["DFT, from structures that the learned potential PET-MAD proposed. Each semilocal functional has its own relaxations, and any other method is a single point on those of r²SCAN+rVV10. A barrier is its top over the starting state, so it leaves out the larger climb from any lower structure on the way. On a free path the rows of atoms needn't reverse in step, so its barrier depends on the cell's size. The main method is r²SCAN+rVV10. The other methods have only the saddle that is highest in the main one. Barriers have no measured values. The nearest checks against measurements follow, for r²SCAN+rVV10. The steepest slope of a uniform reversal's energy against its polarisation, in stress-free cells, against alloy films' coercive fields: 4.0 times as large on 9 values (mark 50%). This missed our marks. In clamped AlScN it's 6 times. Films switch by nuclei and moving walls. That slope's relative changes, against those of coercive fields: the changes are 39% off; 12 of 14 go the right way. This met our marks."], "members": [{"member": "n = 0 (Ga48N48)", "r²SCAN+rVV10": 126.2, "r²SCAN": 120.0, "PBEsol": 118.5, "LDA": 126.6, "HSE06": 116.4}, {"member": "n = 1 (Ga45Ca3N47)", "r²SCAN+rVV10": 103.3, "r²SCAN": 98.0, "PBEsol": 96.9, "LDA": 103.9, "HSE06": 94.5}, {"member": "n = 2 (Ga42Ca6N46)", "r²SCAN+rVV10": 74.7, "r²SCAN": 69.4, "PBEsol": 69.4, "LDA": 74.9, "HSE06": 66.8}, {"member": "n = 3 (Ga39Ca9N45)", "note": "No value, for a reason that its own record gives."}], "agreement": {"margin": 2.0, "all methods": {"on_each_member's_sign": {"agree": 3, "disagree": 0}, "on_each_pair's_order": {"agree": 3, "disagree": 0}}, "r²SCAN against r²SCAN+rVV10": {"on_each_member's_sign": {"agree": 3, "disagree": 0}, "on_each_pair's_order": {"agree": 3, "disagree": 0}, "mean_difference": -5.6, "mean_absolute_difference_as_percent_of_the_mean_size": 5.5, "mean_absolute_difference_in_changes_between_members_as_percent_of_their_mean_size": 1.7}, "PBEsol against r²SCAN+rVV10": {"on_each_member's_sign": {"agree": 3, "disagree": 0}, "on_each_pair's_order": {"agree": 3, "disagree": 0}, "mean_difference": -6.47, "mean_absolute_difference_as_percent_of_the_mean_size": 6.4, "mean_absolute_difference_in_changes_between_members_as_percent_of_their_mean_size": 4.7}, "LDA against r²SCAN+rVV10": {"on_each_member's_sign": {"agree": 3, "disagree": 0}, "on_each_pair's_order": {"agree": 3, "disagree": 0}, "mean_difference": 0.4, "mean_absolute_difference_as_percent_of_the_mean_size": 0.4, "mean_absolute_difference_in_changes_between_members_as_percent_of_their_mean_size": 0.8}, "HSE06 against r²SCAN+rVV10": {"on_each_member's_sign": {"agree": 3, "disagree": 0}, "on_each_pair's_order": {"agree": 3, "disagree": 0}, "mean_difference": -8.83, "mean_absolute_difference_as_percent_of_the_mean_size": 8.7, "mean_absolute_difference_in_changes_between_members_as_percent_of_their_mean_size": 3.7}}}, {"quantity": "the polarisation that reverses by the layered hexagonal structure, in μC/cm²", "methods_and_checks": ["DFT, from structures that the learned potential PET-MAD proposed. Each semilocal functional has its own relaxations, and any other method is a single point on those of r²SCAN+rVV10. The nearest checks against measurements follow, for r²SCAN+rVV10. The polarisation, against the remanent one of AlScN, AlBN, AlYN, AlGdN, GaScN and ZnMgO films: 7% off on 15 values (mark 10%); the changes are 37% off; 6 of 6 go the right way. This met our marks."], "members": [{"member": "n = 0 (Ga48N48)", "r²SCAN+rVV10": 134.2, "r²SCAN": 133.5, "PBEsol": 133.7, "LDA": 136.6}, {"member": "n = 1 (Ga45Ca3N47)", "r²SCAN+rVV10": 125.9, "r²SCAN": 125.3, "PBEsol": 125.7, "LDA": 128.3}, {"member": "n = 2 (Ga42Ca6N46)", "r²SCAN+rVV10": 112.8, "r²SCAN": 113.0, "PBEsol": 113.3, "LDA": 115.6}, {"member": "n = 3 (Ga39Ca9N45)", "note": "No value, as the reversed state had 1 of its 24 columns turn back."}], "agreement": {"margin": 0.3, "all methods": {"on_each_member's_sign": {"agree": 3, "disagree": 0}, "on_each_pair's_order": {"agree": 3, "disagree": 0}}, "r²SCAN against r²SCAN+rVV10": {"on_each_member's_sign": {"agree": 3, "disagree": 0}, "on_each_pair's_order": {"agree": 3, "disagree": 0}, "mean_difference": -0.367, "mean_absolute_difference_as_percent_of_the_mean_size": 0.4, "mean_absolute_difference_in_changes_between_members_as_percent_of_their_mean_size": 4.2}, "PBEsol against r²SCAN+rVV10": {"on_each_member's_sign": {"agree": 3, "disagree": 0}, "on_each_pair's_order": {"agree": 3, "disagree": 0}, "mean_difference": -0.0667, "mean_absolute_difference_as_percent_of_the_mean_size": 0.3, "mean_absolute_difference_in_changes_between_members_as_percent_of_their_mean_size": 4.7}, "LDA against r²SCAN+rVV10": {"on_each_member's_sign": {"agree": 3, "disagree": 0}, "on_each_pair's_order": {"agree": 3, "disagree": 0}, "mean_difference": 2.53, "mean_absolute_difference_as_percent_of_the_mean_size": 2.0, "mean_absolute_difference_in_changes_between_members_as_percent_of_their_mean_size": 1.9}}}]}